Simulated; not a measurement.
{"formula": "V3Mo3Ru", "space_group": "P2_1/m", "property": "plasma frequency and Fermi velocity", "method": {"name": "r²SCAN", "program": "The DFT code and BoltzTraP2 26.3.1", "known_error": "In our tests on 28 metals, its plasma frequencies missed the measured ones by 13% in the median and were mostly too high, most of all in the magnets Fe and FeSn, at 1.7 and 2.6 times the measured."}, "notes": ["BoltzTraP2 interpolated the bands from 6026 irreducible k-points. The sums over the Fermi surface are at 300 K, without spin–orbit coupling. The plasma frequency is Drude's, unscreened. All electrons are taken to have one mean free path λ, which isn't calculated. Correlations that make electrons heavier are left out."], "structure": {"cell": {"a": 6.677, "b": 4.303, "c": 7.5, "beta": 112.12}, "sites": [["V", "2e", 0.0708, 0.25, 0.1098], ["V", "2e", 0.3537, 0.25, 0.5336], ["V", "2e", 0.9273, 0.25, 0.3954], ["Mo", "2e", 0.2091, 0.25, 0.8161], ["Mo", "2e", 0.4984, 0.25, 0.2555], ["Mo", "2e", 0.6495, 0.25, 0.9659], ["Ru", "2e", 0.7862, 0.25, 0.6735]], "relaxed_in": "r²SCAN", "starting_structure": "a calculated one from the Alexandria database"}, "values": {"plasma_frequency_eV": 4.96, "rms_fermi_velocity_1e5_m_per_s": 5.04, "resistivity_times_mean_free_path_1e-16_ohm_m2": 10.8, "lowest_plasma_frequency_eV": 4.76, "highest_plasma_frequency_eV": 5.23, "resistivity_times_mean_free_path_along_best_axis_1e-16_ohm_m2": 9.36, "resistivity_times_mean_free_path_along_worst_axis_1e-16_ohm_m2": 12.1}, "ground_state": {"method": "r²SCAN", "program": "dft", "energy_above_hull_meV_per_atom": 52, "magnetic_order": "none"}, "notes_on_the_results": {"notes": ["The plasma frequency is 5.23 eV at 6° from a, 4.88 at 6° from the normal to the ab plane and 4.76 along b, with a root mean square of 4.96. On their own k-mesh, these sums have 0.53 states per eV and atom at the Fermi level.", "The resistivity times λ is 9.36 × 10⁻¹⁶ Ω m² at 9° from a, 11.3 at 9° from the normal to the ab plane and 12.1 along b, with a harmonic mean of 10.8."]}, "run_times": {"this_property": ["r²SCAN single point with band energies, 17 runs (14 atoms, 240 k-points): from 18 s (bands at 110 k-points) to 42 s (bands at 861 k-points) on 16 vCPUs (AMD EPYC), summing to 9.3 min.", "BoltzTraP2, band interpolation and Boltzmann transport, 4 runs (14 atoms, 10 bands): from 4 s (110 irreducible k-points) to 21 s (2,136 irreducible k-points) on 4 vCPUs (Intel Xeon), summing to 36 s.", "BoltzTraP2, band interpolation and Boltzmann transport (14 atoms, 10 bands, 6,026 irreducible k-points): 90 s on 32 vCPUs (Intel Xeon).", "Together these used 3.3 vCPU-hours."]}}